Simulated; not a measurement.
{"series": "Guests on sites of Ag at the coherent twin boundary on (1 1 1) in fcc Ag", "what_changes": "the guest", "about": "These values are gathered from the members' own records, and the series may have further members that aren't given here. A pair of members is compared in the methods that have both. The methods disagree on it if two put it in opposite orders, each by more than any stated margin, and it's otherwise too close to tell if one is within that margin. Signs are counted likewise. A percentage is null where the mean size is within the margin. Agreement between methods doesn't show that they're right.", "quantities": [{"quantity": "the segregation energy on the site nearest the fault's middle, in eV", "methods_and_checks": ["Each energy is against a site far from the fault, and is negative where the fault binds the guest. r²SCAN relaxed a member in our DFT code, with plane waves and PAW, and any other functional is a single point on that structure, scaled to its own volume but for HSE06 and TASK. No segregation energy has been checked directly. The changes that they imply in an intrinsic fault's energy missed their check against four measured alloys of Cu and Ag, with 5 to 10% of solute: all fell, as measured, but the median error was 75% (8 mJ/m²), and the three of Cu fell too far."], "members": [{"member": "Li on a site of Ag", "r2SCAN": -0.004, "PBEsol": -0.006, "RPBE": -0.004}, {"member": "Ti on a site of Ag", "note": "In PBEsol the largest moments at the main sites are 0.57, 0.64 and 0.58 μB, unlike r²SCAN's, so its energies are of another magnetic state.", "r2SCAN": 0.054, "PBEsol": 0.042, "RPBE": 0.03}, {"member": "V on a site of Ag", "r2SCAN": 0.016, "PBEsol": 0.028, "RPBE": 0.013}, {"member": "Cr on a site of Ag", "r2SCAN": 0.005, "PBEsol": 0.011, "RPBE": 0.004}, {"member": "Mn on a site of Ag", "r2SCAN": 0.0, "PBEsol": 0.008, "RPBE": 0.002}, {"member": "Fe on a site of Ag", "note": "In r²SCAN our DFT code warned of lowered_symmetry. In RPBE our DFT code warned of lowered_symmetry.", "r2SCAN": 0.022, "PBEsol": 0.047, "RPBE": 0.019}, {"member": "Co on a site of Ag", "note": "In r²SCAN our DFT code warned of lowered_symmetry. In RPBE our DFT code warned of lowered_symmetry.", "r2SCAN": 0.08, "PBEsol": 0.046, "RPBE": 0.06}, {"member": "Ni on a site of Ag", "r2SCAN": 0.02, "PBEsol": 0.026, "RPBE": 0.015}, {"member": "Nb on a site of Ag", "note": "In PBEsol the largest moments at the main sites are 0, 0 and 0 μB, unlike r²SCAN's, so its energies are of another magnetic state.", "r2SCAN": 0.041, "PBEsol": 0.075, "RPBE": 0.036}, {"member": "Mo on a site of Ag", "note": "In PBEsol the largest moments at the main sites are 1.68, 1.84 and 1.74 μB, unlike r²SCAN's, so its energies are of another magnetic state.", "r2SCAN": 0.016, "PBEsol": 0.053, "RPBE": 0.017}, {"member": "Ru on a site of Ag", "note": "In PBEsol the largest moments at the main sites are 0, 0 and 0 μB, unlike r²SCAN's, so its energies are of another magnetic state.", "r2SCAN": 0.101, "PBEsol": 0.053, "RPBE": 0.032}, {"member": "Rh on a site of Ag", "r2SCAN": 0.027, "PBEsol": 0.04, "RPBE": 0.021}, {"member": "Ta on a site of Ag", "r2SCAN": 0.069, "PBEsol": 0.071, "RPBE": 0.049}, {"member": "W on a site of Ag", "note": "In PBEsol the largest moments at the main sites are 0, 0 and 0 μB, unlike r²SCAN's, so its energies are of another magnetic state.", "r2SCAN": 0.033, "PBEsol": 0.093, "RPBE": 0.031}, {"member": "Re on a site of Ag", "note": "r²SCAN in VASP gave no result, as its run crashed, or ran out of time or memory. In PBEsol the largest moments at the main sites are 0, 0 and 0 μB, unlike r²SCAN's, so its energies are of another magnetic state.", "r2SCAN": 0.063, "PBEsol": 0.084, "RPBE": 0.047}, {"member": "Os on a site of Ag", "note": "In PBEsol the largest moments at the main sites are 0, 0 and 0 μB, unlike r²SCAN's, so its energies are of another magnetic state. In RPBE the largest moments at the main sites are 0, 0 and 0 μB, unlike r²SCAN's, so its energies are of another magnetic state.", "r2SCAN": 0.05, "PBEsol": 0.064, "RPBE": 0.031}], "agreement": {"margin": 0.01, "all methods": {"on_each_member's_sign": {"agree": 13, "disagree": 0, "too_close_to_tell": 3}, "on_each_pair's_order": {"agree": 70, "disagree": 17, "too_close_to_tell": 33}}, "PBEsol against r2SCAN": {"on_each_member's_sign": {"agree": 13, "disagree": 0, "too_close_to_tell": 3}, "on_each_pair's_order": {"agree": 74, "disagree": 16, "too_close_to_tell": 30}, "mean_difference": 0.00887, "mean_absolute_difference_as_percent_of_the_mean_size": 55.6, "mean_absolute_difference_in_changes_between_members_as_percent_of_their_mean_size": 82.7}, "RPBE against r2SCAN": {"on_each_member's_sign": {"agree": 13, "disagree": 0, "too_close_to_tell": 3}, "on_each_pair's_order": {"agree": 88, "disagree": 3, "too_close_to_tell": 29}, "mean_difference": -0.0119, "mean_absolute_difference_as_percent_of_the_mean_size": 32.6, "mean_absolute_difference_in_changes_between_members_as_percent_of_their_mean_size": 46.8}}}, {"quantity": "the segregation energy on the next site, 2.4 Å from the fault's middle, in eV", "methods_and_checks": ["Each energy is against a site far from the fault, and is negative where the fault binds the guest. r²SCAN relaxed a member in our DFT code, with plane waves and PAW, and any other functional is a single point on that structure, scaled to its own volume but for HSE06 and TASK. No segregation energy has been checked directly. The changes that they imply in an intrinsic fault's energy missed their check against four measured alloys of Cu and Ag, with 5 to 10% of solute: all fell, as measured, but the median error was 75% (8 mJ/m²), and the three of Cu fell too far."], "members": [{"member": "Li on a site of Ag", "r2SCAN": 0.0, "PBEsol": 0.0, "RPBE": 0.0}, {"member": "Ti on a site of Ag", "note": "In PBEsol the largest moments at the main sites are 0.57, 0.64 and 0.58 μB, unlike r²SCAN's, so its energies are of another magnetic state.", "r2SCAN": 0.003, "PBEsol": 0.007, "RPBE": 0.003}, {"member": "V on a site of Ag", "r2SCAN": 0.008, "PBEsol": 0.011, "RPBE": 0.006}, {"member": "Cr on a site of Ag", "r2SCAN": 0.002, "PBEsol": 0.004, "RPBE": 0.002}, {"member": "Mn on a site of Ag", "r2SCAN": 0.0, "PBEsol": 0.001, "RPBE": 0.0}, {"member": "Fe on a site of Ag", "note": "In r²SCAN our DFT code warned of lowered_symmetry. In RPBE our DFT code warned of lowered_symmetry.", "r2SCAN": 0.006, "PBEsol": 0.009, "RPBE": 0.005}, {"member": "Co on a site of Ag", "note": "In r²SCAN our DFT code warned of lowered_symmetry. In RPBE our DFT code warned of lowered_symmetry.", "r2SCAN": 0.005, "PBEsol": 0.016, "RPBE": 0.005}, {"member": "Ni on a site of Ag", "r2SCAN": 0.011, "PBEsol": 0.014, "RPBE": 0.008}, {"member": "Nb on a site of Ag", "note": "In PBEsol the largest moments at the main sites are 0, 0 and 0 μB, unlike r²SCAN's, so its energies are of another magnetic state.", "r2SCAN": 0.01, "PBEsol": 0.015, "RPBE": 0.008}, {"member": "Mo on a site of Ag", "note": "In PBEsol the largest moments at the main sites are 1.68, 1.84 and 1.74 μB, unlike r²SCAN's, so its energies are of another magnetic state.", "r2SCAN": 0.005, "PBEsol": 0.018, "RPBE": 0.006}, {"member": "Ru on a site of Ag", "note": "In PBEsol the largest moments at the main sites are 0, 0 and 0 μB, unlike r²SCAN's, so its energies are of another magnetic state.", "r2SCAN": 0.013, "PBEsol": 0.03, "RPBE": 0.016}, {"member": "Rh on a site of Ag", "r2SCAN": 0.016, "PBEsol": 0.021, "RPBE": 0.013}, {"member": "Ta on a site of Ag", "r2SCAN": 0.009, "PBEsol": 0.013, "RPBE": 0.006}, {"member": "W on a site of Ag", "note": "In PBEsol the largest moments at the main sites are 0, 0 and 0 μB, unlike r²SCAN's, so its energies are of another magnetic state.", "r2SCAN": 0.012, "PBEsol": 0.028, "RPBE": 0.011}, {"member": "Re on a site of Ag", "note": "r²SCAN in VASP gave no result, as its run crashed, or ran out of time or memory. In PBEsol the largest moments at the main sites are 0, 0 and 0 μB, unlike r²SCAN's, so its energies are of another magnetic state.", "r2SCAN": 0.012, "PBEsol": 0.035, "RPBE": 0.012}, {"member": "Os on a site of Ag", "note": "In PBEsol the largest moments at the main sites are 0, 0 and 0 μB, unlike r²SCAN's, so its energies are of another magnetic state. In RPBE the largest moments at the main sites are 0, 0 and 0 μB, unlike r²SCAN's, so its energies are of another magnetic state.", "r2SCAN": 0.024, "PBEsol": 0.033, "RPBE": 0.022}], "agreement": {"margin": 0.01, "all methods": {"on_each_member's_sign": {"agree": 5, "disagree": 0, "too_close_to_tell": 11}, "on_each_pair's_order": {"agree": 21, "disagree": 0, "too_close_to_tell": 99}}, "PBEsol against r2SCAN": {"on_each_member's_sign": {"agree": 6, "disagree": 0, "too_close_to_tell": 10}, "on_each_pair's_order": {"agree": 24, "disagree": 0, "too_close_to_tell": 96}, "mean_difference": 0.00744, "mean_absolute_difference_as_percent_of_the_mean_size": null, "mean_absolute_difference_in_changes_between_members_as_percent_of_their_mean_size": null}, "RPBE against r2SCAN": {"on_each_member's_sign": {"agree": 5, "disagree": 0, "too_close_to_tell": 11}, "on_each_pair's_order": {"agree": 22, "disagree": 0, "too_close_to_tell": 98}, "mean_difference": -0.000813, "mean_absolute_difference_as_percent_of_the_mean_size": null, "mean_absolute_difference_in_changes_between_members_as_percent_of_their_mean_size": null}}}]}